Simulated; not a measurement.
{"formula": "RbPuCl5", "space_group": "C2/c", "property": "magnetic ordering temperature, exchange couplings and magnons", "method": {"name": "r²SCAN+U (U = 1 eV on Pu) fit to collinear orders' energies, with a classical Monte Carlo", "program": "The DFT code and UppASD 6.0.2", "known_error": "Our tests had too few crystals with such spins to give its error."}, "notes": ["These values belong to the calculated collinear order, which may well not be the real one, and another order would have others.", "The couplings are from the energies of collinear orders, with the relaxed crystal held. 13 runs were made, in cells of up to 28 atoms. The k-meshes have 12 to 30 points.", "The Curie–Weiss temperature is much rougher than an ordering temperature, and can have the wrong sign where couplings compete.", "With the same couplings, quantum spins S would have mean-field and Curie–Weiss temperatures (S + 1)/S times as large as these classical ones.", "With a U the couplings and magnons may still be too strong. Classical spins order too low, which can hide that in the temperature.", "The remaining notes are on the crystal's structure and ground state.", "r²SCAN+U can choose the wrong magnetic order, or give one to a crystal that really has none."], "caution": "Some of these results are doubtful; see the notes after them.", "structure": {"cell": {"a": 12.022, "b": 8.13, "c": 10.837, "beta": 114.14}, "sites": [["Rb", "4e", 0, 0.4757, 0.25], ["Pu", "4a", 0, 0, 0], ["Cl", "4e", 0, 0.0476, 0.25], ["Cl", "8f", 0.0968, 0.2867, 0.0202], ["Cl", "8f", 0.2043, 0.1437, 0.6179]], "relaxed_in": "r²SCAN+U (U = 1 eV on Pu)", "starting_structure": "a calculated one from the Alexandria database"}, "values": {"curie_temperature_K": null}, "ground_state": {"method": "r²SCAN+U", "program": "dft", "energy_above_hull_meV_per_atom": 37, "magnetic_order": "ferromagnetic", "kind_of_order_is_decided_in_this_method": false}, "notes_on_the_results": {"notes": ["Because of the f moments of Pu, none of the figures below is given as a value.", "They are fitted to E = −Σ J e·e over pairs of unit vectors, so a positive J favours parallel spins. There are 5 couplings, out to 8.1 Å, which take in those of longer bonds. Of the couplings, 2 are too small to tell from none, and taken as none. The fit misses the energies by 0.03 meV per spin, where those energies span 1.9 meV per spin. So large a misfit could hide weak couplings that matter, so the results are rough. The spins are Pu 4.0 μB, by the orders' net moments. Spin–orbit coupling is left out, and the functional describes the f moments of Pu badly, so what follows may be far from the truth.", "The chief couplings in meV, each with the first atom's number of such neighbours: Pu–Pu +0.89 (2 at 5.42 Å), +0.05 (2 at 7.26 Å), +0.04 (4 at 7.44 Å).", "All of one atom's couplings add up to: Pu +2.03 meV.", "In the model this order is stable against every small turn, so no spiral, canting or other order lies lower.", "In a classical Monte Carlo (UppASD) it orders at 3.5 K, against 7.8 K in mean field. The Curie–Weiss temperature is +7.8 K for these classical spins.", "Magnons, by UppASD's linear spin-wave theory without anisotropy: their band is 1.9 meV wide, and the stiffness D of ħω = Dq² is 3.0 meV Å², the geometric mean of three principal values that run from 1.1 to 13. That is an exchange stiffness A of 0.02 pJ/m.", "The remaining notes are on the crystal's structure and ground state.", "The ground state's moments on plutonium are the spins alone, without the orbital moments that spin–orbit coupling brings. The real moments on plutonium, and their order, may be quite different, or they may vanish.", "The magnetic order is undecided, since the lowest states are too close to rank with confidence."]}, "run_times": {"this_property": ["r²SCAN+U single point, 12 runs (spin-polarised): from 31 s (28 atoms, 18 k-points) to 1.7 min (28 atoms, 12 k-points) on 16 vCPUs, summing to 13 min.", "r²SCAN+U single point (14 atoms, 30 k-points, spin-polarised): 1.8 min on 4 vCPUs (Intel Xeon).", "UppASD, classical Heisenberg Monte Carlo temperature scan with the model's ground state and spin waves (2 spins and 8 couplings per cell, supercells of some thousands of spins): 18 s on 16 vCPUs (AMD EPYC).", "Together these used 3.6 vCPU-hours."]}}